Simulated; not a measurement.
{"formula": "Ge", "space_group": "Fd-3m", "property": "the band gap in the modified Becke–Johnson potential, a semilocal stand-in for a hybrid", "method": {"name": "the mBJ potential, starting from the crystal as relaxed in r²SCAN", "program": "VASP 6.6.1", "run_in": "mBJ", "in_general": "Tran and Blaha's potential (2009) is made for gaps. It is self-consistent on the ground state's structure and magnetic order, without spin–orbit coupling. In our tests against measured gaps, it erred by 0.2 eV without bias for 29 common s–p semiconductors, where r²SCAN was 0.55 too low. mBJ averaged 0.7 too low for wide-gap insulators, 0.4 for empty d shells and 1.3 for copper(I). Open d shells can be far off. VASP gives the potential and its levels, and our own scripts find the band edges.", "caveats": ["The authors of mBJ fitted its two parameters to the measured band gaps of 23 solids, and this crystal may have been among them."]}, "values": {"band_gap_in_mBJ_in_eV": 0.78, "excess_of_the_least_direct_gap_over_the_band_gap_in_mBJ_in_eV": 0.1}, "structure": {"origin_choice": 2, "cell": {"a": 5.673}, "sites": [["Ge", "8a", 0.125, 0.125, 0.125]], "relaxed_in": "r²SCAN", "starting_structure": "a measured one from the Crystallography Open Database"}, "notes_on_the_results": {"notes": ["Band gap in mBJ, by VASP, on the structure that r²SCAN gave: 0.78 eV, indirect, from Γ to L. The least direct gap is 0.88 eV, at Γ.", "The potential's strength c, which follows from the cell's mean of |∇ρ|/ρ, is 1.21. Becke and Johnson's own potential has c = 1.", "Band gap in r²SCAN itself, by our DFT code in the ground state: 0.37 eV, direct, at Γ."]}, "run_times": {"this_calculation": ["VASP, mBJ ground state and band-edge search (2 atoms, 7×7×7 k-mesh): 48 s on 16 vCPUs (Intel Xeon)."]}}